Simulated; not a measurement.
{"stack_from_the_bottom_up": "RhAl(110) | about 7.5 C atoms per nm² | RhAl(110)", "subject": "The electrical resistance and the adhesion of a join that holds foreign atoms, such as an etch, a precursor or the air leaves, as at the floor of a via in a chip's wiring.", "series": ["Conductors on both sides of about 7.5 C atoms per nm² (what changes is the conductor)", "About 7.5 foreign atoms per nm² between two crystals of RhAl(110) (what changes is their element)"], "method": {"structure": "Plane-wave PAW r²SCAN in our DFT code, at 0 K, with a smooth cutoff centred on 450 eV and no spin–orbit coupling. The slab has 113 atoms and 63 Å², with vacuum beyond it and a dipole correction. Its crystals share one plane lattice, at which each bulk was relaxed along the normal. Each lead's outer planes keep that bulk's spacing, and the upper ones move as one block. The rest was relaxed with 12 k-points in the plane and 0.2 eV of Gaussian smearing, without spin.", "search": "The learned potentials PET-MAD-XS and PET-MAD proposed forms, in 1,170 relaxations and short anneals. Those varied each crystal's translation and twin, the foreign atoms' places, those of a compound's unlike atoms, and the number of each lead's atoms at its face (by whole formula units), which come from or go to its bulk. 2 of 4 independent searches ended within 0.01 J/m² of PET-MAD's lowest. r²SCAN relaxed 12 forms, and the lowest that kept both leads' crystals whole is given. The faces, their orientation and the repeat were chosen, and the foreign atoms were kept at the join and from forming a gas's molecules, so their loss wasn't tried.", "resistance": "Landauer transmission at zero bias between two semi-infinite perfect crystals, from plane-wave PAW DFT in our DFT code, in r²SCAN, PBEsol and LAK (the meta-GGA of Lebeda, Aschebrock and Kümmel), all on one structure. The junction's potential comes from a slab of 213 atoms, with about 15 Å or more of each crystal, k-points that span 38 Å or more, a Gaussian smearing of 0.1 eV and no search for lower electronic states. Each crystal's potential comes from a bulk run of its own. The plane waves fade out smoothly around 450 eV in r²SCAN, 390 eV in PBEsol and 570 eV in LAK. The conductance per area, G, is averaged over the electrons' energies at 300 K, with the atoms at rest, and is summed over 86 inequivalent k-points in r²SCAN, on a fixed mesh of 14×12. With G₁ and G₂ the perfect crystals' ballistic conductances, the specific resistance is 1/G − (1/G₁ + 1/G₂)/2, a formula that takes the arriving electrons' directions to be randomised. 1 fΩ m² is 10⁻¹⁵ Ω m².", "adhesion": "The work of separation is the least that was found for a cut at the join, with the foreign atoms free to take any place on either face, so a fast crack may need more. The leads' atoms only relax after each such move, though that can rebuild a face. None comes from or goes to the bulk on parting, so the faces keep any vacancies of the join. The potentials relaxed 691 partings, and r²SCAN their best 6. Those came from two independent searches, whose works agreed within 0.01 J/m². They tried other places for the foreign atoms only in cuts that ran among them or within about a plane of the nearest, though then from any depth, and only relaxed the other cuts. Each half keeps the stack's plane lattice, and was shaken and relaxed by r²SCAN, with no other search for reconstructions. The energies are single points with 26 k-points and 0.15 eV of smearing, extrapolated to none, each with a search for lower electronic states, which tries other magnetic orders in r²SCAN only. PBEsol and RPBE use r²SCAN's structures, scaled evenly to their own mean volume of the two leads."}, "checks_and_errors": {"resistance": "This method missed its lab check. On sharp joins of 27 pairs of elemental metals, the main method differed from the resistances measured in cold, mostly sputtered multilayers by a factor of 1.8 on average, with 16 too high, and several off by over threefold. A magnet counted by a quarter of the sum of its two spins' resistances. Without the 4 pairs that mix most in those samples the mean factor was 1.6. Where two pairs' measurements differ by over 75%, it ordered them rightly 83% of the time. Through a layer of h-BN it was many orders of magnitude under the one measurement, whose transferred sheet may not have been in clean contact. We found no usable measurement for a conducting liner, a residue or a compound's join. As a second code, SIESTA with TBtrans repeated 88 of our smaller junctions in PBEsol, on the same structures and by the same formula. Of those, 53 had a liner or residue, and 81 were drawn at random. It gave no result on 2 more. It hadn't finished 2 more. Our DFT code's whole resistance differed from SIESTA's by a median 1.9%, and by at most 17%.", "adhesion": "Works of adhesion missed our lab check, on 12 similar pairs, nearly all with Cu. Clean cells at 0 K differed from the measurements, most of which were made hot, by 99% of their size on average (10 too high).", "our_tests_of_these_stacks": "In 12 stacks, longer leads with refined k-points moved the resistance by under 4%, but by 9% through graphene. In eight, denser k-points moved the work by under 1%. The structure is far less sure. Nearly tied forms have differed twofold in resistance. In ten such joins a repeat of 1.6 to 2 times the area, with nearly the same amount, changed the resistance by a median 11% and by up to 33%. It changed the work by a median 11% and by up to 43%, except that the weakest join's doubled. Those changes include any misses of the searches. In 12 drawn at random, a search of twice the effort from another seed ended over 0.01 J/m² lower twice and higher twice, by up to 0.09 J/m² (about 4% of a typical work). ", "limits": "A join with foreign atoms is in the lowest form that was found with the conductors' faces free to rearrange, and not as a process would leave it. Leads of one conductor are aligned or twinned, so their clean join has no ordinary grain boundary and little or no resistance, whereas two conductors' has its own. The repeat is too small for wide islands. Semilocal functionals can make an oxide or a halide conduct too well."}, "layers_in_r²SCAN": {"lower RhAl": {"crystal": "CsCl type", "surface_cells": 5, "principal_strains_in_the_plane_percent": [0.0, 0.0], "strain_along_the_normal_percent": 0.0}, "C": {"atoms": {"C": 5}, "atoms_per_nm2": 8.0, "range_of_their_heights_A": 1.11}, "upper RhAl": {"crystal": "CsCl type", "surface_cells": 5, "principal_strains_in_the_plane_percent": [0.0, 0.0], "strain_along_the_normal_percent": 0.0, "least_angle_between_its_closest_rows_and_those_of_the_crystal_below_deg": 0}, "the_conductor's_atoms_at_the_join_beyond_two_perfect_faces": 8}, "resistance": {"by_method": {"r²SCAN": {"specific_resistance_fOhm_m2": 1.92, "conductance_per_fOhm_m2": 0.2307, "perfect_crystal's_ballistic_conductance_per_fOhm_m2": 0.414, "percent_of_channels_reflected": 44.3, "change_in_the_resistance_on_every_other_k_point_percent": 0.4}, "PBEsol": {"specific_resistance_fOhm_m2": 1.88, "conductance_per_fOhm_m2": 0.2352, "perfect_crystal's_ballistic_conductance_per_fOhm_m2": 0.421, "percent_of_channels_reflected": 44.1, "change_in_the_resistance_on_every_other_k_point_percent": 2.3}, "LAK": {"specific_resistance_fOhm_m2": 2.01, "conductance_per_fOhm_m2": 0.2227, "perfect_crystal's_ballistic_conductance_per_fOhm_m2": 0.403, "percent_of_channels_reflected": 44.7, "change_in_the_resistance_on_every_other_k_point_percent": -0.3}}, "range_across_methods_as_percent_of_their_mean": 6.9, "what_it_adds_to_a_via_of_10_by_10_nm_in_r²SCAN_ohm": 19.2}, "adhesion": {"the weakest cut": {"work_of_separation_J_m2": {"r²SCAN": 2.56, "PBEsol": 2.89, "RPBE": 1.98}, "C_atoms_on_each_half": {"lower": 5, "upper": 0}, "outer_layers_of_each_relaxed_half_ending_at_its_face": {"lower": "5 Al + 5 Rh / 4 Al + 4 Rh / 5 C", "upper": "5 Al + 5 Rh / 5 Al + 5 Rh"}, "work_functions_of_the_parted_faces_in_r²SCAN_eV": {"lower half": 4.87, "upper half": 4.92}}}, "other_low_forms": [{"r²SCAN_energy_over_the_given_form_J_m2": 0.011, "the_conductor's_atoms_at_the_join_beyond_two_perfect_faces": -2, "r²SCAN_specific_resistance_fOhm_m2": 1.87}, {"r²SCAN_energy_over_the_given_form_J_m2": 0.044, "the_conductor's_atoms_at_the_join_beyond_two_perfect_faces": 6, "r²SCAN_specific_resistance_fOhm_m2": 3.06}], "with_copper_for_comparison": {"Cu(111) | about 7.5 C atoms per nm² | Cu(111)": {"specific_resistance_fOhm_m2": {"r²SCAN": 0.567, "PBEsol": 0.557, "LAK": 0.581}, "work_of_separation_J_m2": {"r²SCAN": 2.4, "PBEsol": 2.69, "RPBE": 1.56}}}, "bonds_and_charges_in_r²SCAN": {"C": {"its_atoms": {"C": {"atoms": 5, "mean_bader_charge_e": -0.82}}, "their_neighbours": {"C-C": {"shortest_A": 1.41, "within_1.82_A": {"for_each_atom": 1.6, "mean_A": 1.43}}, "C-Al": {"shortest_A": 2.02, "within_2.36_A": {"for_each_atom": 2.4, "mean_A": 2.24}}, "C-Rh": {"shortest_A": 2.01, "within_2.62_A": {"for_each_atom": 2.0, "mean_A": 2.2}}}, "the_leads'_atoms_within_its_range_of_heights": {"Al": {"atoms": 4, "mean_bader_charge_e": 2.14}, "Rh": {"atoms": 4, "mean_bader_charge_e": -1.52}}, "the_leads'_atoms_that_it_touches_beyond_that_range": {"Al": {"atoms": 4, "mean_bader_charge_e": 2.14}, "Rh": {"atoms": 5, "mean_bader_charge_e": -1.7}}}, "the leads' deeper relaxed planes": {"lower RhAl": {"Al": {"atoms": 10, "mean_bader_charge_e": 2.14}, "Rh": {"atoms": 10, "mean_bader_charge_e": -2.14}}, "upper RhAl": {"Rh": {"atoms": 10, "mean_bader_charge_e": -2.12}, "Al": {"atoms": 10, "mean_bader_charge_e": 2.14}}}, "net_bader_charge_e_per_nm2": {"C": -6.5}}, "notes": ["From the bottom up, the repeat's layers of atoms around the C are 5 Al + 5 Rh / 5 Al + 5 Rh / 5 C + 4 Al + 4 Rh (over 1.1 Å) / 5 Al + 5 Rh / 5 Al + 5 Rh, with 2.1, 2.1, 2.2 and 2.1 Å between their mean heights. Those foreign atoms have 4 bonds to each other. The plane there that the fewest bonds between the leads' atoms cross has 80% as many as in the lower crystal, counting a bond as fading from 2.66 to 2.97 Å."], "structure": {"about": "The relaxed slab. Its first 20 atoms and its next 20 are perfect crystal, which the lower and the upper lead continue.", "cell_A": [[7.2959, 0.0, 0.0], [2.432, 8.5983, 0.0], [0.0, 0.0, 35.0]], "atoms_A": [["Al", 7.296, 2.579, 8.606], ["Al", 2.432, 6.019, 8.606], ["Al", 2.432, 0.86, 8.606], ["Al", 4.864, 4.299, 8.606], ["Al", 7.296, 7.738, 8.606], ["Rh", 4.864, 1.72, 8.606], ["Rh", 7.296, 5.159, 8.606], ["Rh", 0.0, 0.0, 8.606], ["Rh", 2.432, 3.439, 8.606], ["Rh", 4.864, 6.879, 8.606], ["Al", 6.08, 0.86, 6.5], ["Al", 1.216, 4.299, 6.5], ["Al", 3.648, 7.738, 6.5], ["Al", 3.648, 2.579, 6.5], ["Al", 6.08, 6.019, 6.5], ["Rh", 3.648, 0.0, 6.5], ["Rh", 6.08, 3.439, 6.5], ["Rh", 8.512, 6.879, 6.5], ["Rh", 1.216, 1.72, 6.5], ["Rh", 3.648, 5.159, 6.5], ["Rh", 2.229, 3.194, 25.574], ["Rh", 9.525, 8.353, 25.574], ["Rh", 7.093, 4.913, 25.574], ["Rh", 4.661, 1.474, 25.574], ["Rh", 4.661, 6.633, 25.574], ["Al", 7.093, 2.334, 25.574], ["Al", 7.093, 7.493, 25.574], ["Al", 4.661, 4.053, 25.574], ["Al", 2.229, 0.614, 25.574], ["Al", 2.229, 5.773, 25.574], ["Rh", 1.013, 1.474, 27.68], ["Rh", 8.309, 6.633, 27.68], ["Rh", 5.877, 3.194, 27.68], ["Rh", 5.877, 8.353, 27.68], ["Rh", 3.445, 4.913, 27.68], ["Al", 5.877, 0.614, 27.68], ["Al", 5.877, 5.773, 27.68], ["Al", 3.445, 2.334, 27.68], ["Al", 3.445, 7.493, 27.68], ["Al", 8.309, 4.053, 27.68], ["Al", 3.654, 7.673, 14.882], ["Al", 3.641, 2.572, 14.852], ["Al", 6.056, 5.948, 14.937], ["Al", 6.046, 0.874, 14.906], ["Al", 8.473, 4.245, 14.947], ["Rh", 8.478, 6.801, 15.013], ["Rh", 1.294, 1.729, 14.919], ["Rh", 3.595, 5.079, 14.94], ["Rh", 6.02, 8.531, 14.936], ["Rh", 6.058, 3.399, 14.914], ["Al", 2.413, 5.999, 12.831], ["Al", 2.423, 0.844, 12.814], ["Al", 4.854, 4.285, 12.813], ["Al", 7.278, 7.717, 12.853], ["Al", 7.295, 2.571, 12.818], ["Rh", 7.292, 5.16, 12.813], ["Rh", 9.712, 8.578, 12.851], ["Rh", 2.428, 3.446, 12.77], ["Rh", 4.85, 6.849, 12.81], ["Rh", 4.86, 1.703, 12.802], ["Al", 1.211, 4.3, 10.689], ["Al", 3.641, 7.732, 10.7], ["Al", 3.644, 2.575, 10.688], ["Al", 6.081, 6.013, 10.694], ["Al", 6.078, 0.85, 10.697], ["Rh", 6.08, 3.434, 10.715], ["Rh", 8.51, 6.883, 10.721], ["Rh", 1.209, 1.707, 10.717], ["Rh", 3.649, 5.162, 10.708], ["Rh", 3.645, -0.008, 10.722], ["Rh", 5.81, 8.379, 19.166], ["Rh", 3.471, 4.937, 19.251], ["Rh", 1.094, 1.508, 19.275], ["Rh", 8.292, 6.615, 19.351], ["Rh", 5.893, 3.216, 19.239], ["Al", 3.411, 7.474, 19.301], ["Al", 8.329, 4.07, 19.26], ["Al", 5.93, 0.623, 19.133], ["Al", 5.913, 5.779, 19.251], ["Al", 3.481, 2.384, 19.273], ["Rh", 4.658, 6.632, 21.364], ["Rh", 2.243, 3.216, 21.386], ["Rh", 9.519, 8.364, 21.356], ["Rh", 7.08, 4.9, 21.409], ["Rh", 4.673, 1.463, 21.326], ["Al", 2.229, 5.769, 21.387], ["Al", 7.1, 2.338, 21.351], ["Al", 7.069, 7.504, 21.348], ["Al", 4.672, 4.053, 21.369], ["Al", 2.24, 0.623, 21.366], ["Rh", 3.45, 4.916, 23.474], ["Rh", 1.015, 1.475, 23.462], ["Rh", 8.308, 6.643, 23.467], ["Rh", 5.874, 3.18, 23.468], ["Rh", 5.879, 8.356, 23.457], ["Al", 8.31, 4.055, 23.493], ["Al", 5.877, 0.615, 23.477], ["Al", 5.876, 5.774, 23.489], ["Al", 3.453, 2.331, 23.477], ["Al", 3.443, 7.498, 23.478], ["C", 1.723, 0.306, 17.633], ["Al", 2.309, 5.84, 17.183], ["Al", 7.122, 2.382, 17.105], ["C", 9.333, 8.036, 16.527], ["Rh", 2.257, 3.242, 17.128], ["C", 2.382, 1.188, 16.688], ["Rh", 4.374, 1.501, 17.041], ["C", 3.361, 7.878, 16.977], ["C", 6.219, 0.582, 17.004], ["Rh", 7.213, 4.946, 17.116], ["Al", 4.747, 4.056, 17.085], ["Rh", 4.843, 6.517, 17.059], ["Al", 7.182, 7.505, 17.172]]}, "run_times": ["r²SCAN relaxation of a bulk crystal, in our DFT code (2 atoms): 11 s on 16 vCPUs (Intel Xeon).", "r²SCAN relaxation of the bulk crystals on their common plane lattice, in our DFT code (2 atoms): 10 s on 16 vCPUs (AMD EPYC).", "search for the stack's forms with the learned potentials PET-MAD-XS and PET-MAD, 4 runs (103 to 113 atoms): 1,968 to 3,358 s each on 16 vCPUs (Intel Xeon).", "r²SCAN relaxation of the stack, in our DFT code, 12 runs (101 to 113 atoms): 186 to 1,115 s each on 16 vCPUs (AMD EPYC, AMD EPYC 9755, Intel Xeon, Intel Xeon 6975P-C).", "r²SCAN single point of a strained bulk crystal, in our DFT code (2 atoms): 18 s on 16 vCPUs (Intel Xeon).", "r²SCAN single point, in our DFT code, 2 runs (111 to 113 atoms): 398 to 1,108 s each on 32 vCPUs (AMD EPYC, Intel Xeon).", "r²SCAN single point, in our DFT code, 3 runs (50 to 103 atoms): 270 to 1,837 s each on 16 vCPUs (AMD EPYC, Intel Xeon).", "search for the weakest cut with the learned potentials PET-MAD-XS and PET-MAD, 2 runs (113 atoms): 240 to 332 s each on 16 vCPUs (AMD EPYC).", "r²SCAN relaxation of one of the parted halves, in our DFT code, 12 runs (50 to 63 atoms): 34 to 315 s each on 16 vCPUs (AMD EPYC, Intel Xeon).", "PBEsol relaxation of a bulk crystal, in our DFT code (2 atoms): 8 s on 16 vCPUs (AMD EPYC).", "PBEsol single point, in our DFT code, 2 runs (50 to 63 atoms): 150 to 192 s each on 16 vCPUs (AMD EPYC).", "RPBE relaxation of a bulk crystal, in our DFT code (2 atoms): 9 s on 16 vCPUs (AMD EPYC).", "RPBE single point, in our DFT code, 2 runs (50 to 63 atoms): 210 to 229 s each on 16 vCPUs (AMD EPYC).", "PBEsol single point, in our DFT code (113 atoms): 190 s on 32 vCPUs (AMD EPYC).", "RPBE single point, in our DFT code (113 atoms): 204 s on 32 vCPUs (AMD EPYC).", "r²SCAN transmission in our DFT code, 3 runs (203 to 213 atoms): 801 to 3,394 s each on 32 vCPUs (AMD EPYC, Intel Xeon).", "PBEsol transmission in our DFT code (213 atoms): 2,598 s on 32 vCPUs (Intel Xeon).", "LAK transmission in our DFT code (213 atoms): 971 s on 32 vCPUs (AMD EPYC)."]}